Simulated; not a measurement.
{"formula": "Y3RhIr2In2Sn", "space_group": "Amm2", "property": "optical response and colour of a metal", "method": {"name": "r²SCAN", "program": "dft", "known_error": "In our tests on 21 metals, its reflectance near 633 nm missed the measured one by 4 percentage points in the median, but by 19 to 28 in copper, TiN and AuAl₂, and in an earlier test by 38 in VN."}, "notes": ["The spectrum is that of independent particles, without local fields or spin–orbit coupling. The free electrons' damping isn't calculated, but taken as 0.1 eV. The transitions between bands are smeared by 0.1 eV, and their lifetimes, which would smooth peaks and dips, are left out.", "A reflectance is a flat surface's at normal incidence, and the colour is that of its mirror reflection in daylight. They and ε are means over polarisations. The film is free-standing and has that mean ε, and the sunlight is AM1.5G. The sphere is far smaller than the wavelength, and a value for a range is a mean over photon energy. The dip is the lowest clear local minimum from 390 to 750 nm, and its place is only rough.", "The lowest plasmon is taken as the first energy at which ε₁ rises through zero with an ε₂ under 2, or under 5 if that zero is sharp. The strongest peak of energy loss can lie far higher. Over 8 eV ε₁ often grazes zero, so the plasmon can be many eV wide, and another zero could have counted. Its energy hasn't been tested against measurement."], "values": {"unscreened_plasma_energy_of_free_electrons_eV": 3.28, "least_unscreened_plasma_energy_over_polarisations_eV": 2.55, "polarisation_of_plasmon_and_onset": "along a", "lowest_plasmon_eV": 14.31, "interband_onset_eV": null, "reflectance_percent": {"450 nm": 51, "550 nm": 47, "633 nm": 43, "650 nm": 46}, "permittivity_at_633_nm": {"ε1": 1.6, "ε2": 12}, "dip_in_reflectance": {"wavelength_nm": 610, "reflectance_percent": 42}, "interband_ε2": {"0.5 eV": 61, "0.75 eV": 50, "1 eV": 35, "1.25 eV": 22, "1.5 eV": 20, "2 eV": 12, "3 eV": 14, "5 eV": 8.9}, "colour_CIELAB": {"L*": 74, "a*": -3, "b*": -5, "C*": 6}, "sunlight_absorbed_by_an_opaque_piece_percent": 44, "daylight_through_a_10_nm_film_percent": 28, "width_of_hyperbolic_range_eV": 0.0, "absorption_of_a_small_sphere_in_water_um2_per_um3": {"400 to 700 nm": 15, "700 to 1350 nm": 6.5}, "mean_interband_ε2_from_800_to_2500_nm": 36}, "structure": {"cell": {"a": 3.895, "b": 13, "c": 7.501}, "sites": [["Y", "2a", 0, 0, 0], ["Y", "4d", 0, 0.2046, 0.385], ["Rh", "2a", 0, 0, 0.5832], ["Ir", "4e", 0.5, 0.1647, 0.0935], ["In", "4e", 0.5, 0.128, 0.7183], ["Sn", "2b", 0.5, 0, 0.3358]], "relaxed_in": "r²SCAN", "starting_structure": "a calculated one from the Open Quantum Materials Database"}, "ground_state": {"method": "r²SCAN", "program": "dft", "energy_above_hull_meV_per_atom": 3, "magnetic_order": "none"}, "notes_on_the_results": {"notes": ["The free electrons' plasma energy is 3.28 eV (4.3 along a, 2.6 along b and 2.6 along c). The plasmon is given for light polarised along a, where the crystal conducts best. That polarisation's ε₁ first rises through zero at 1.79 eV, but with an ε₂ of 17 that is too damped to count as a plasmon. The lowest zero that is sharp, or has little loss, is the plasmon at 14.31 eV.", "Up to 8 eV, the mean ε₂ of the transitions between bands has a local peak of 18 at 2.4 eV. For light polarised along a, the ε₂ of the transitions between bands is already over 1 at 0.3 eV, the lowest energy that is looked at, so no onset is given. A clear window, in which it stays under 1 just above the plasmon, is looked for only where the plasmon lies under 5 eV.", "At 633 nm, depending on the polarisation, it reflects 49% along a, 41% along b and 40% along c, a contrast of 9 points.", "Between 0.5 and 5 eV, a small sphere of it in water absorbs with its most prominent peak at 1.91 eV, where its cross-section for each volume is 15 μm² per μm³ and ε is −0.87 + 10i for the polarisation that absorbs most. By 5 eV that cross-section has risen further, to 58. The sphere's plasmon needs ε₁ near −3.5 and a small ε₂.", "From 2.49 eV to 2.95 eV, ε₁ is negative for one polarisation and positive for another, and that is the widest of several such stretches. But to count as hyperbolic it has to be larger in size than ε₂ in both, and no such range is 0.05 eV wide. Within that stretch it comes nearest at 2.69 eV, where ε is 0.68 + 15i along a, 1.3 + 18i along b and −1.2 + 18i along c."]}, "run_times": {"this_property": ["r²SCAN single point with independent-particle optics (9 atoms, 360 k-points, 180-point k-mesh for the optics, 149 bands, k·p interpolation between the k-points): 2.3 min on 4 vCPUs (AMD EPYC)."]}}